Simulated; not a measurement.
{"formula": "KHgRuBr6", "space_group": "P312", "property": "altermagnetism and spin splitting", "method": {"name": "r²SCAN+rVV10", "program": "dft", "known_error": "Its classing of a given order agreed with a second analysis for all 137 antiferromagnets in our tests, so it is as sure as the calculated order and structure."}, "notes": ["These values belong to the calculated collinear order, which may well not be the real one, and another order would have others.", "The values leave out spin–orbit coupling.", "The remaining notes are on the crystal's structure and ground state.", "Without a U, the gap in r²SCAN+rVV10 of a compound with moments on an open d shell can be several times too narrow.", "The magnetic orders were compared without spin–orbit coupling, which is strong on Ru, and can change which is lowest.", "r²SCAN+rVV10 can choose the wrong magnetic order, or give one to a crystal that really has none."], "structure": {"cell": {"a": 6.978, "c": 6.809}, "sites": [["K", "1a", 0, 0, 0], ["Hg", "1d", "1/3", "2/3", 0.5], ["Ru", "1f", "2/3", "1/3", 0.5], ["Br", "6l", 0.3782, 0.0344, 0.2881]], "relaxed_in": "r²SCAN+rVV10", "starting_structure": "a calculated one from the Alexandria database"}, "values": {"is_altermagnet": false, "largest_spin_moment_within_a_sphere_μB": 0.75}, "ground_state": {"method": "r²SCAN+rVV10", "program": "dft", "energy_above_hull_meV_per_atom": 54, "magnetic_order": "antiferromagnetic"}, "notes_on_the_results": {"notes": ["In the calculated order, spins are opposed in all of the Ru–Ru pairs at 6.81 Å and in 2/3 at 6.98 Å. The real crystal's pattern can be another.", "It isn't an altermagnet, since a translation takes one spin's atoms to the other's, which makes the two spins' bands the same at every k-point. None of the orders that were searched is one."]}}